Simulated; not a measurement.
{"formula": "Sb2Te2Se", "space_group": "R-3m", "property": "relaxed structure and ground state", "method": {"name": "MS2", "program": "VASP 6.6.1", "in_general": "The crystal is relaxed with density functional theory in VASP, a plane-wave PAW code, using MS2, a meta-GGA functional, with spin. DFT starts from a learned potential's guess (PET-MAD or PET-OMat) where that lies near the starting structure, and from the starting structure too where the guess goes far. A few collinear magnetic orders are tried wherever a moment survives, and the relaxation keeps the starting symmetry unless such an order lowers it. All this is at 0 K, for perfectly ordered crystals, without zero-point energy, spin–orbit coupling, a Hubbard U or long-range dispersion forces. VASP gives the energies, forces and stresses, and our own optimiser moves the atoms and the cell, with the stress corrected for the finite cutoff. In our tests, runs on one structure settled in states up to 0.17 eV per atom apart, and volumes were up to 8% too small."}, "caution": "Some of these results are doubtful; see the notes after them.", "values": {"volume_Å3_per_atom": 30.45, "density_g_per_cm3": 6.3, "formation_energy_eV_per_atom": -0.162, "band_gap_eV": 0.0, "magnetic_order": "none"}, "structure": {"cell": {"a": 4.183, "c": 30.138}, "sites": [["Sb", "6c", 0, 0, 0.3922], ["Te", "6c", 0, 0, 0.2171], ["Se", "3a", 0, 0, 0]], "relaxed_in": "MS2", "starting_structure": "a measured one from the Crystallography Open Database", "before_relaxation": {"space_group": "R-3m", "cell": {"a": 4.188, "c": 29.937}, "sites": [["Sb", "6c", 0, 0, 0.3942], ["Te", "6c", 0, 0, 0.2146], ["Se", "3a", 0, 0, 0]]}}, "measured": ["Measured at 302 K: a = 4.188 Å and c = 29.937 Å (Anderson and Krause, Acta Crystallographica B, 1974; COD 9007591). The relaxed volume is 0.4% larger. In the measured cell, the relaxed fractional coordinates put every atom within 0.08 Å of its measured place."], "notes_on_the_results": {"notes": ["Relaxed Sb₂Te₂Se: space group R-3m, 5 atoms in the primitive cell, 30.45 Å³ per atom, 6.30 g/cm³", "Neighbours: Sb has 3 Te at 2.97 Å and 3 Se at 3.00 Å [SbTe₃Se₃ octahedron]. Te has 3 Sb at 2.97 Å. Se has 6 Sb at 3.00 Å.", "The strongest bonds, judged by their lengths, form layers, and the shortest contact between those is Te–Te at 3.88 Å.", "DFT ends in this structure both from the starting structure and from a learned potential's guess.", "Formation energy: −0.162 eV per atom, from rhombohedral Sb (space group R-3m), trigonal Te (space group P3_121) and trigonal Se (space group P3_121).", "Magnetism: no moments survive from a start with parallel spins.", "Band gap (MS2): none, or under 0.05 eV, as the valence and conduction bands touch or nearly do. They are at most 0.01 eV apart, and the search goes no further. The density of states at the Fermi level, averaged over about 0.1 eV, is under 0.02 per eV per atom.", "With the PAW file Sb_sv_GW, MS2's forces can be rough on this run's grid, so the atoms' positions and the cell may be slightly off."], "on_the_method": {"caveats": ["With the PAW file Sb_sv_GW, MS2's forces can be rough on this run's grid, so the atoms' positions and the cell may be slightly off."]}}, "run_times": {"this_calculation": ["VASP, MS2 single point, 2 runs (5 atoms, 49 k-points, spin-polarised, light settings): 64 to 85 s each on 4 vCPUs (AMD EPYC).", "The learned potential PET-OMat, finite-difference Hessian to precondition DFT's relaxation, 6 runs (5 atoms): 9 to 16 s each on 4 vCPUs (AMD EPYC), summing to 72 s.", "VASP, MS2 relaxation, 5 runs (5 atoms): from 3.5 min (100 k-points, 4 steps) to 6.2 min (144 k-points, 5 steps) on 4 vCPUs, summing to 26 min.", "VASP, MS2 relaxation (5 atoms, 392 k-points, 3 steps): 3.7 min on 16 vCPUs (AMD EPYC).", "VASP, MS2 single point with band energies (5 atoms, 392 k-points, bands at 411 k-points): 10 min on 16 vCPUs (AMD EPYC).", "Together these used 5.7 vCPU-hours."]}}